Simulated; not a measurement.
{"formula": "YPd2Ga2", "space_group": "I4/mmm", "property": "plasma frequency and Fermi velocity", "method": {"name": "r²SCAN", "program": "The DFT code and BoltzTraP2 26.3.1", "known_error": "In our tests on 28 metals, its plasma frequencies missed the measured ones by 13% in the median and were mostly too high, most of all in the magnets Fe and FeSn, at 1.7 and 2.6 times the measured."}, "notes": ["BoltzTraP2 interpolated the bands from 525 irreducible k-points. The sums over the Fermi surface are at 300 K, without spin–orbit coupling. The plasma frequency is Drude's, unscreened. All electrons are taken to have one mean free path λ, which isn't calculated. Correlations that make electrons heavier are left out."], "caution": "The crystal's structure or ground state is in some doubt; see the notes after the results.", "structure": {"cell": {"a": 4.131, "c": 10.904}, "sites": [["Y", "2a", 0, 0, 0], ["Pd", "4e", 0, 0, 0.3799], ["Ga", "4d", 0, 0.5, 0.25]], "relaxed_in": "r²SCAN", "starting_structure": "a calculated one from the Alexandria database"}, "values": {"plasma_frequency_eV": 6.32, "rms_fermi_velocity_1e5_m_per_s": 7.12, "resistivity_times_mean_free_path_1e-16_ohm_m2": 9.24, "lowest_plasma_frequency_eV": 4.38, "highest_plasma_frequency_eV": 7.09, "resistivity_times_mean_free_path_along_best_axis_1e-16_ohm_m2": 7.27, "resistivity_times_mean_free_path_along_worst_axis_1e-16_ohm_m2": 20.1}, "ground_state": {"method": "r²SCAN", "program": "dft", "energy_above_hull_meV_per_atom": 97, "magnetic_order": "none"}, "notes_on_the_results": {"notes": ["The plasma frequency is 7.09 eV in the ab plane and 4.38 along c, with a root mean square of 6.32. On their own k-mesh, these sums have 0.56 states per eV and atom at the Fermi level.", "The resistivity times λ is 7.27 × 10⁻¹⁶ Ω m² in the ab plane and 20.1 along c, with a harmonic mean of 9.24.", "The remaining notes are on the crystal's structure and ground state.", "Another structure of this formula, one built by analogy with a form of CePd₂Ga₂, in space group P4/nmm, lies 79 meV per atom below the crystal."]}, "run_times": {"this_property": ["r²SCAN single point with band energies, 4 runs (5 atoms, 512 k-points): from 10 s (bands at 89 k-points) to 35 s (bands at 320 k-points) on 4 vCPUs (AMD EPYC), summing to 83 s.", "r²SCAN single point with band energies (5 atoms, 512 k-points, bands at 525 k-points): 8 s on 16 vCPUs (AMD EPYC).", "BoltzTraP2, band interpolation and Boltzmann transport, 3 runs (5 atoms, 5 bands): from 10 s (89 irreducible k-points) to 12 s (525 irreducible k-points) on 4 vCPUs (AMD EPYC), summing to 32 s.", "Together these used 9.8 vCPU-minutes."]}}